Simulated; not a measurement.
{"formula": "BaCaNiZn", "space_group": "R3m", "property": "relaxed structure and formation energy", "method": {"name": "r²SCAN+rVV10", "program": "dft", "known_error": "On layered crystals in our tests, it missed measured formation enthalpies by 0.08 eV per atom and volumes by 1.9% on average. Its competing phases and elements may have used any of our builds. Put on one zero, their energies agreed within 0.13 meV per atom in nine of ten, but about one magnetic run in fifty ended in another state."}, "notes": ["A learned potential took the relaxation's first steps, and DFT finished it. No distortion of lower symmetry was looked for, except any that an order of spins or orbitals brings, so the crystal may be unstable against one.", "The hull is built from a list of measured and predicted phases of these elements, in the same method. Most of those were relaxed by a learned potential and then loosely by DFT, which in a few left the potential's cell as it was.", "In our tests the cohesive energies of 22 transition metals missed by 0.4 eV per atom on average, and a compound carries its elements' errors in proportion.", "The states at the Fermi level are averaged over about 0.1 eV.", "Our list of phases has no other structure of this formula, so none was compared."], "values": {"formation_energy_eV_per_atom": -0.112, "energy_above_hull_meV_per_atom": 60, "cohesive_energy_eV_per_atom": 2.87, "band_gap_eV": 0.0, "states_at_fermi_level_per_eV_per_atom": 0.6, "unenhanced_sommerfeld_coefficient_mJ_per_K2_per_mol_of_atoms": 1.41, "density_g_per_cm3": 4.15, "volume_Å3_per_atom": 30.18, "magnetic_order": "none", "dimensions_of_bonding": 2, "is_polar": true, "nearest_neighbours_Å": {"Ni–Zn": 2.44, "Ca–Zn": 3.02, "Ba–Ni": 3.28}, "neighbours": {"Ba": "3 Ni at 3.28 Å, 3 Zn at 3.31 Å, 1 Ca at 4.02 Å and 6 Ba at 4.23 Å", "Ca": "3 Zn at 3.02 Å and 3 Ni at 3.04 Å", "Ni": "3 Zn at 2.44 Å, 3 Ca at 3.04 Å and 3 Ba at 3.28 Å", "Zn": "3 Ni at 2.44 Å, 3 Ca at 3.02 Å and 3 Ba at 3.31 Å"}, "lowest_mixture_of_other_formulas": [{"formula": "Ca2Ni2Zn", "space_group": "Immm", "share_of_atoms": 0.454, "formation_energy_eV_per_atom": -0.184, "structure_is_from": "OQMD"}, {"formula": "Ba", "share_of_atoms": 0.25}, {"formula": "CaNi2Zn3", "space_group": "P6/mmm", "share_of_atoms": 0.195, "formation_energy_eV_per_atom": -0.299, "structure_is_from": "the Materials Project"}, {"formula": "Ca21Ni2Zn36", "space_group": "Fd-3m", "share_of_atoms": 0.101, "formation_energy_eV_per_atom": -0.294, "structure_is_from": "the Materials Project"}], "energy_above_that_mixture_meV_per_atom": 60}, "structure": {"cell": {"a": 4.229, "c": 23.383}, "sites": [["Ba", "3a", 0, 0, 0], ["Ca", "3a", 0, 0, 0.1717], ["Ni", "3a", 0, 0, 0.4273], ["Zn", "3a", 0, 0, 0.7623]], "relaxed_in": "r²SCAN+rVV10", "before_relaxation": {"source": "a calculated one from the Alexandria database", "space_group": "R3m", "cell": {"a": 4.303, "c": 23.366}, "sites": [["Ba", "3a", 0, 0, 0], ["Ca", "3a", 0, 0, 0.1728], ["Ni", "3a", 0, 0, 0.4292], ["Zn", "3a", 0, 0, 0.7634]]}}, "notes_on_the_results": {"notes": ["The strongest bonds, judged by their lengths, form layers, and the shortest contact between those is Ba–Ca at 4.50 Å.", "The formation energy is relative to bcc Ba, fcc Ca, ferromagnetic fcc Ni and hcp Zn.", "No lower state came from starting with parallel spins. The first, coarse run had moments, which died in the relaxation."]}, "run_times": {"relaxation_and_ground_state": ["The learned potential PET-OMat, first guess at the structure, which DFT may not use (4 atoms): 12 s on 4 vCPUs (AMD EPYC).", "r²SCAN+rVV10 single point, 4 runs (4 atoms): from 8 s (338 k-points, light settings) to 15 s (338 k-points, spin-polarised, light settings) on 4 vCPUs (AMD EPYC), summing to 48 s.", "r²SCAN+rVV10 relaxation, 2 runs (4 atoms): 23 s (2,048 k-points, 5 steps) and 25 s (392 k-points, spin-polarised, 7 steps) on 16 vCPUs (AMD EPYC).", "r²SCAN+rVV10 single point with band energies (4 atoms, 400 k-points, bands at 213 k-points): 19 s on 4 vCPUs (AMD EPYC).", "Together these used 18 vCPU-minutes."]}}